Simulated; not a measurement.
{"formula": "SrTa2O6", "space_group": "Pnma", "property": "core-level binding energy in X-ray photoemission", "of": {"line": "O 1s"}, "method": {"name": "HSE06 without the valence electrons' spin–orbit coupling, with a core electron taken out of one atom in a supercell of 72 atoms, and the valence electrons relaxed (ΔSCF)", "program": "dft", "known_error": "In our tests without moments, this calculation in HSE06 missed 25 measured lines of B to Ti by 0.45 eV on average, mostly on the low side."}, "notes": ["The hole leaves the supercell charged. The DFT code adds 0.46 eV for its periodic images, with the electrons' permittivity of 4.1 to 4.9 that it gives in r²SCAN.", "Counted from the valence band's top, an energy tells as much of that top as of the atom's charge, and a spectrum that is counted from the Fermi level would lie higher.", "The sites of O are numbered as the structure lists them, and a value without a site is the mean over its atoms.", "The energies are the calculation's own, with no measured line to set their scale. In the supercell, the DFT code's search for a lower state of the electrons was off. Satellites, vibrations and surfaces are left out.", "The remaining notes are on the crystal's structure and ground state.", "In a wide-gap oxide of Ti, V, Nb, Ta, Mo or W, the gap in r²SCAN is typically 0 to 15% below the measured edge of absorption, by our tests."], "structure": {"cell": {"a": 11.044, "b": 7.639, "c": 5.625}, "sites": [["Sr", "4c", 0.0395, 0.25, 0.0378], ["Ta", "8d", 0.1425, 0.5043, 0.5355], ["O", "4c", 0.1459, 0.25, 0.4699], ["O", "4c", 0.3702, 0.25, 0.1384], ["O", "8d", 0.0242, 0.5336, 0.2819], ["O", "8d", 0.2135, 0.0488, 0.859]], "relaxed_in": "r²SCAN", "starting_structure": "a measured one from the Crystallography Open Database"}, "values": {"binding_energy_from_the_valence_band_top_eV": 526.34, "binding_energy_from_the_valence_band_top_by_site_eV": {"O1": 526.12, "O2": 526.16, "O3": 526.31, "O4": 526.56}, "counted_from": "the valence band's top"}, "ground_state": {"method": "r²SCAN", "program": "dft", "energy_above_hull_meV_per_atom": 0, "magnetic_order": "none"}, "notes_on_the_results": {"notes": ["The same calculation in plain r²SCAN gives a mean of 527.74 eV. Part of that difference is the core's own, and alike in all of the element's crystals."]}, "run_times": {"this_property": ["HSE06 single point (36 atoms, 16 k-points): 1.8 min on 16 vCPUs (AMD EPYC).", "r²SCAN DFPT permittivity and Born charges with their ground state (36 atoms, 24 k-points, 96-point k-mesh for the field's response in a reduced basis): 3.8 min on 16 vCPUs (AMD EPYC).", "pydefect, image-charge correction: 2 s on 4 vCPUs (AMD EPYC).", "HSE06 ΔSCF core-level binding energy from a ground state and a spin-polarised core-hole run, 4 runs (72 atoms, 8 k-points): 14 to 42 min each on 32 vCPUs, summing to 1.8 h.", "r²SCAN single point (36 atoms, 16 k-points): 9 s on 4 vCPUs (AMD EPYC).", "r²SCAN ΔSCF core-level binding energy from a ground state and a spin-polarised core-hole run, 4 runs (72 atoms, 8 k-points): 50 s to 2.6 min each on 16 vCPUs (AMD EPYC), summing to 6.7 min.", "Together these used 60 vCPU-hours."]}}